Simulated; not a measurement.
{"material": "amorphous SiO₂/largely crystalline HfO₂ with an oxide layer of 75% Ti and 25% Be", "family": "dipole layers between amorphous silica and largely crystalline hafnia", "design": {"dopant": "Ti", "codopant": "Be", "share": 25}, "added_cations_1e14_per_cm2": {"Be": 1.81, "Ti": 5.44}, "method": "Learned potentials made this structure. NEP89 quenched the two films, and PET-MAD relaxed them, and then, with every mass set to 25 u, melted the middle of the stack at 5000 K, held it at 3200 K for 4.5 ps, cooled it to 1400 K in 9 ps and then to 100 K, and relaxed it. r²SCAN at 500 eV (PAW, Γ point, dipole correction) then relaxed it for up to 12 steps, towards 0.12 eV/Å. Atoms tagged 0 stayed where the potentials put them, and those tagged 2 moved as one body. The undoped stacks' and crystalline oxides' values were calculated beforehand in the DFT code, with the same PAW files. A threshold shift is the vacuum step of a blank, which is the same stack with a layer of HfO₂, less this stack's.", "check_against_measurements": "This method missed its check: for six elements, differences between mean shifts were 0.32 V off, where 0.25 was allowed and predicting no change gives 0.44. That supports a large change's direction, and not its size. The other quantities are unchecked. No measured shift was compared for Be. Measured with Ti alone, in other stacks: about +0.25 V for 1 nm of its oxide (Maeng et al., Applied Physics Letters 96, 082905, 2010).", "limits": "There is no silicon channel, gate metal or fixed charge, and the layer was put at the interface by hand. The potentials have no explicit long-range electrostatics. PET-MAD's energies favour large dipoles more than r²SCAN's do, so it probably exaggerates differences between layers. The slab's free faces can set its gap. The melt's height is fixed by an assumed volume for each oxide, which the added thickness mostly repeats.", "note": "This is one small glass. Its step scatters from glass to glass by 0.6 to 1.2 V, depending on the layer, so only the mean of many is a prediction. A state's shares are as the DFT code divides it among the atoms, and another division would give other shares.", "zero_of_the_shifts": "The blank only adds HfO₂ to HfO₂, which should shift nothing, yet its vacuum step lies 0.26 ± 0.05 V from that of the stack with no layer, for an unknown cause. So the zero of these shifts is unsure by about that much, and those from the blank were mostly more negative than the measured ones. This layer's mean shift is negative from the blank and positive from the stack with no layer, so the calculation doesn't show which way it moves a threshold.", "threshold_shift_of_all_cells_V": {"mean": -0.066, "standard_error": 0.066, "cells": 126, "mean_from_the_stack_with_no_layer": 0.199}, "r2SCAN": {"vacuum_step_hafnia_less_silica_eV": 0.043, "slab_gap_eV": 1.75, "highest_filled_state_shares": {"Si": 0.0, "O": 0.96, "Hf": 0.04, "Be": 0.0, "Ti": 0.0}, "lowest_empty_state_shares": {"Si": 0.01, "O": 0.18, "Hf": 0.01, "Be": 0.0, "Ti": 0.8}, "threshold_shift_V": -1.517, "largest_force_left_eV_per_angstrom": 0.066, "dopants": {"Be": {"effective_coordination_number": 3.01, "oxygen_bond_angstrom": 1.563, "share_of_its_oxygens_on_Si": 0.43, "share_of_its_oxygens_on_Hf": 0.57}, "Ti": {"effective_coordination_number": 4.26, "oxygen_bond_angstrom": 1.863, "share_of_its_oxygens_on_Si": 0.22, "share_of_its_oxygens_on_Hf": 0.78}}, "Si_O_Si_bridges": 41, "oxygens_on_one_Si": 14, "O_O_bonds": 0}, "structure_from_the_learned_potentials": {"cell_angstrom": [10.5, 10.5, 29.0], "elements": "Si Si O O O O O Si O O Si O O O Si O O O Si O O Si Si O O O O Si O O O O Si O Si O Si O Si O O O O O Si O Si Si Si O O Si Si O O O O O O Si O O O O O Si O Si Si O Si O O O O Hf O Hf Hf Hf O O O O O O Hf Hf Hf O O O Hf Hf Hf O O O O O Hf O O O O Hf Hf O O Hf O Hf O O O Hf Hf O O O Hf Hf O O Hf O Hf Hf O Hf O Hf O O O O O O O O O O O O O O O Be O O Ti O O O O O Be Ti O Ti Ti O O Ti O Ti", "tags": "0001110101000000110010010001101100011110110111111000000001011011000101102221221221121121121221121121222211112222121212121211112221221111111122221111111111111111111111", "positions_angstrom": [[7.484, 8.54, 6.415], [7.099, 0.85, 6.403], [1.597, 6.34, 6.072], [5.764, 8.052, 11.21], [5.557, 4.234, 12.426], [8.336, 8.536, 10.974], [4.735, 9.194, 9.081], [1.653, 7.752, 11.321], [6.748, 2.186, 5.537], [9.356, 0.222, 12.016], [2.865, 2.581, 6.54], [6.34, 3.605, 7.648], [8.898, 7.745, 6.462], [1.711, 3.65, 6.103], [1.023, 4.974, 6.714], [5.766, 0.5, 7.303], [2.985, 4.758, 12.636], [6.644, 10.041, 12.465], [5.43, 6.338, 6.178], [4.28, 2.982, 5.9], [7.151, 2.474, 11.255], [6.027, 9.98, 8.554], [9.657, 0.68, 8.234], [9.936, 2.66, 11.813], [5.428, 6.012, 7.794], [2.886, 7.628, 8.029], [1.308, 4.886, 8.316], [4.036, 3.685, 12.059], [1.303, 6.356, 10.598], [9.919, 5.189, 6.522], [6.747, 10.403, 9.954], [7.87, 7.78, 16.922], [6.574, 5.019, 8.43], [10.076, 2.051, 9.028], [5.82, 3.424, 6.107], [1.56, 3.013, 10.327], [6.867, 9.164, 11.037], [3.749, 2.228, 12.686], [3.187, 6.147, 13.428], [6.456, 7.503, 5.749], [3.355, 1.105, 10.385], [9.956, 4.579, 10.005], [7.07, 8.876, 7.963], [7.79, 4.669, 14.777], [6.89, 4.065, 11.427], [6.592, 4.783, 10.019], [7.98, 4.11, 16.29], [3.05, 0.88, 12.0], [9.632, 9.504, 10.935], [3.097, 2.569, 8.139], [2.08, 8.963, 5.943], [1.762, 10.338, 6.774], [2.645, 7.499, 6.425], [8.332, 1.097, 7.423], [2.472, 10.2, 8.217], [7.482, 9.965, 5.603], [10.321, 6.966, 8.473], [2.643, 8.639, 10.431], [4.007, 6.961, 5.735], [0.454, 5.731, 9.396], [2.405, 7.402, 12.719], [2.395, 1.121, 6.019], [9.703, 10.056, 9.414], [4.017, 3.611, 10.433], [0.201, 0.15, 7.103], [9.241, 6.435, 7.352], [7.943, 5.784, 8.043], [10.452, 3.033, 10.285], [3.154, 8.936, 8.951], [0.326, 8.62, 11.516], [2.987, 2.548, 9.732], [5.884, 4.93, 5.451], [5.51, 4.209, 21.533], [5.512, 7.709, 21.526], [8.037, 0.715, 21.727], [7.046, 7.811, 18.951], [8.034, 7.714, 21.724], [4.253, 0.709, 23.11], [7.617, 1.132, 16.314], [9.503, 4.211, 23.122], [2.783, 7.706, 21.717], [6.441, 2.444, 19.887], [4.335, 0.108, 18.971], [0.263, 0.722, 21.529], [9.47, 0.579, 16.916], [7.738, 1.811, 13.939], [4.255, 4.207, 23.116], [0.444, 1.926, 16.189], [9.378, 3.521, 13.702], [5.543, 2.461, 23.49], [8.999, 3.246, 19.276], [0.259, 4.209, 21.539], [9.503, 7.712, 23.111], [2.57, 0.884, 19.186], [1.531, 4.849, 15.855], [3.104, 2.455, 23.545], [0.071, 6.041, 16.098], [0.512, 8.451, 17.291], [0.295, 9.464, 23.473], [5.467, 7.495, 17.521], [1.672, 9.46, 22.006], [0.261, 7.708, 21.528], [2.787, 0.712, 21.72], [3.104, 9.457, 23.531], [8.961, 8.561, 18.973], [3.402, 4.247, 19.402], [7.259, 4.107, 19.077], [10.429, 1.715, 14.189], [8.354, 5.967, 23.544], [9.507, 0.713, 23.114], [5.514, 0.719, 21.531], [1.667, 2.459, 22.019], [6.993, 7.552, 13.855], [5.543, 9.46, 23.478], [5.087, 1.18, 15.753], [6.919, 5.962, 22.015], [0.212, 4.184, 19.36], [8.035, 4.212, 21.736], [6.975, 3.071, 17.052], [3.105, 5.962, 23.542], [10.424, 9.821, 18.409], [6.922, 9.464, 22.014], [1.89, 2.704, 19.902], [3.676, 2.564, 18.151], [5.014, 8.638, 13.009], [6.935, 0.56, 18.002], [4.252, 7.706, 23.105], [1.667, 5.956, 22.018], [8.356, 9.462, 23.542], [9.689, 6.974, 17.522], [0.294, 5.964, 23.49], [6.919, 2.463, 22.021], [2.297, 2.709, 15.596], [0.482, 4.403, 14.161], [1.434, 0.753, 17.557], [1.501, 0.749, 12.231], [6.631, 9.45, 19.95], [3.845, 10.097, 12.553], [1.948, 5.45, 19.84], [6.911, 9.895, 15.572], [8.355, 2.462, 23.549], [5.543, 5.96, 23.482], [0.295, 2.459, 23.492], [2.784, 4.208, 21.733], [5.888, 6.146, 15.494], [1.468, 9.811, 19.754], [7.949, 4.814, 12.396], [0.168, 1.239, 12.694], [5.21, 4.862, 18.542], [9.128, 3.008, 15.865], [6.542, 5.851, 13.777], [0.686, 3.598, 17.404], [2.955, 5.245, 17.504], [4.808, 8.878, 15.018], [9.992, 5.94, 19.117], [8.117, 5.23, 17.408], [5.391, 10.251, 15.425], [4.658, 5.626, 16.97], [4.729, 4.061, 15.917], [5.948, 0.634, 19.496], [7.685, 1.114, 12.365], [2.914, 6.054, 14.99], [4.744, 6.583, 13.198], [6.407, 7.964, 15.867], [7.149, 6.028, 19.84], [3.987, 2.513, 16.316]]}, "structure_after_r2SCAN": {"cell_angstrom": [10.5, 10.5, 29.0], "elements": "Si Si O O O O O Si O O Si O O O Si O O O Si O O Si Si O O O O Si O O O O Si O Si O Si O Si O O O O O Si O Si Si Si O O Si Si O O O O O O Si O O O O O Si O Si Si O Si O O O O Hf O Hf Hf Hf O O O O O O Hf Hf Hf O O O Hf Hf Hf O O O O O Hf O O O O Hf Hf O O Hf O Hf O O O Hf Hf O O O Hf Hf O O Hf O Hf Hf O Hf O Hf O O O O O O O O O O O O O O O Be O O Ti O O O O O Be Ti O Ti Ti O O Ti O Ti", "tags": "0001110101000000110010010001101100011110110111111000000001011011000101102221221221121121121221121121222211112222121212121211112221221111111122221111111111111111111111", "positions_angstrom": [[7.484, 8.54, 6.415], [7.099, 0.85, 6.403], [1.597, 6.34, 6.072], [5.696, 8.128, 11.246], [5.487, 4.326, 12.418], [8.281, 8.596, 11.025], [4.735, 9.194, 9.081], [1.593, 7.8, 11.308], [6.748, 2.186, 5.537], [9.28, 0.305, 12.008], [2.865, 2.581, 6.54], [6.34, 3.605, 7.648], [8.898, 7.745, 6.462], [1.711, 3.65, 6.103], [1.023, 4.974, 6.714], [5.766, 0.5, 7.303], [2.923, 4.854, 12.64], [6.564, 10.139, 12.471], [5.43, 6.338, 6.178], [4.28, 2.982, 5.9], [7.059, 2.531, 11.258], [6.027, 9.98, 8.554], [9.657, 0.68, 8.234], [9.874, 2.736, 11.799], [5.428, 6.012, 7.794], [2.886, 7.628, 8.029], [1.308, 4.886, 8.316], [3.969, 3.782, 12.051], [1.264, 6.387, 10.602], [9.919, 5.189, 6.522], [6.723, 10.431, 9.949], [7.732, 7.975, 16.926], [6.574, 5.019, 8.43], [10.076, 2.051, 9.028], [5.82, 3.424, 6.107], [1.521, 3.077, 10.314], [6.812, 9.224, 11.075], [3.671, 2.33, 12.678], [3.101, 6.242, 13.436], [6.456, 7.503, 5.749], [3.298, 1.173, 10.394], [9.917, 4.599, 9.962], [7.07, 8.876, 7.963], [7.691, 4.856, 14.769], [6.825, 4.128, 11.44], [6.554, 4.822, 10.014], [7.852, 4.301, 16.288], [2.961, 0.988, 12.005], [9.572, 9.57, 10.957], [3.097, 2.569, 8.139], [2.08, 8.963, 5.943], [1.762, 10.338, 6.774], [2.645, 7.499, 6.425], [8.332, 1.097, 7.423], [2.472, 10.2, 8.217], [7.482, 9.965, 5.603], [10.321, 6.966, 8.473], [2.615, 8.653, 10.42], [4.007, 6.961, 5.735], [0.446, 5.735, 9.394], [2.311, 7.481, 12.722], [2.395, 1.121, 6.019], [9.662, 10.062, 9.413], [3.956, 3.698, 10.423], [0.201, 0.15, 7.103], [9.241, 6.435, 7.352], [7.943, 5.784, 8.043], [10.414, 3.061, 10.277], [3.154, 8.936, 8.951], [0.283, 8.687, 11.498], [2.951, 2.61, 9.731], [5.884, 4.93, 5.451], [5.196, 4.464, 21.515], [5.199, 7.965, 21.508], [7.724, 0.971, 21.709], [6.884, 8.059, 18.979], [7.721, 7.969, 21.706], [3.94, 0.964, 23.092], [7.446, 1.337, 16.325], [9.19, 4.467, 23.104], [2.47, 7.961, 21.699], [6.197, 2.709, 19.867], [4.128, 0.359, 18.899], [-0.051, 0.977, 21.51], [9.299, 0.798, 16.924], [7.618, 1.95, 13.938], [3.941, 4.462, 23.097], [0.295, 2.112, 16.204], [9.271, 3.673, 13.7], [5.23, 2.716, 23.472], [8.815, 3.46, 19.288], [-0.054, 4.464, 21.521], [9.19, 7.968, 23.093], [2.373, 1.112, 19.242], [1.377, 5.048, 15.89], [2.79, 2.71, 23.526], [-0.022, 6.31, 16.091], [0.349, 8.709, 17.318], [-0.018, 9.719, 23.455], [5.325, 7.718, 17.522], [1.358, 9.715, 21.988], [-0.052, 7.963, 21.51], [2.474, 0.967, 21.701], [2.791, 9.712, 23.513], [8.774, 8.803, 18.978], [3.239, 4.492, 19.474], [7.098, 4.344, 19.069], [10.318, 1.87, 14.182], [8.04, 6.222, 23.525], [9.193, 0.968, 23.095], [5.201, 0.974, 21.513], [1.354, 2.714, 22.0], [6.898, 7.709, 13.869], [5.229, 9.715, 23.459], [4.947, 1.366, 15.796], [6.606, 6.217, 21.997], [0.021, 4.418, 19.341], [7.721, 4.468, 21.718], [6.826, 3.286, 17.041], [2.791, 6.217, 23.523], [10.23, 10.066, 18.431], [6.608, 9.719, 21.996], [1.658, 2.951, 19.887], [3.502, 2.815, 18.218], [4.907, 8.756, 13.025], [6.783, 0.804, 18.027], [3.939, 7.962, 23.087], [1.354, 6.212, 22.0], [8.043, 9.718, 23.524], [9.549, 7.213, 17.516], [-0.02, 6.219, 23.471], [6.606, 2.718, 22.002], [2.15, 2.892, 15.637], [0.343, 4.582, 14.186], [1.248, 0.994, 17.616], [1.41, 0.873, 12.23], [6.375, 9.692, 19.93], [3.736, 10.197, 12.55], [1.746, 5.684, 19.806], [6.768, 10.079, 15.614], [8.042, 2.717, 23.531], [5.23, 6.216, 23.464], [-0.018, 2.714, 23.474], [2.47, 4.463, 21.715], [5.767, 6.316, 15.52], [1.256, 10.045, 19.782], [7.903, 4.877, 12.371], [0.084, 1.385, 12.703], [5.032, 5.085, 18.534], [8.978, 3.18, 15.839], [6.442, 6.022, 13.818], [0.478, 3.816, 17.378], [2.781, 5.462, 17.518], [4.691, 9.066, 15.001], [9.798, 6.174, 19.111], [8.002, 5.428, 17.393], [5.256, 10.439, 15.45], [4.471, 5.82, 16.973], [4.56, 4.233, 15.939], [5.729, 0.887, 19.472], [7.61, 1.201, 12.39], [2.815, 6.18, 14.991], [4.652, 6.697, 13.212], [6.258, 8.143, 15.911], [6.923, 6.262, 19.825], [3.827, 2.697, 16.382]]}, "run_times": ["melt and quench of 2 cells with the learned potential PET-MAD, 64 runs (166 atoms): 2,324 to 5,666 s each on 4 vCPUs (AMD EPYC, Intel Xeon).", "r²SCAN relaxation, 128 runs (166 atoms): 115 to 806 s each on 16 vCPUs (AMD EPYC, Intel Xeon).", "HSE06 single point, 4 runs (166 atoms): 637 to 804 s each on 16 vCPUs (AMD EPYC, Intel Xeon)."]}